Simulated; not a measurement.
{"formula": "La2Zn3GaAl4", "space_group": "P-4m2", "property": "plasma frequency and Fermi velocity", "method": {"name": "r²SCAN", "program": "The DFT code and BoltzTraP2 26.3.1", "known_error": "In our tests on 28 metals, its plasma frequencies missed the measured ones by 13% in the median and were mostly too high, most of all in the magnets Fe and FeSn, at 1.7 and 2.6 times the measured."}, "notes": ["BoltzTraP2 interpolated the bands from 660 irreducible k-points. The sums over the Fermi surface are at 300 K, without spin–orbit coupling. The plasma frequency is Drude's, unscreened. All electrons are taken to have one mean free path λ, which isn't calculated. Correlations that make electrons heavier are left out."], "values": {"plasma_frequency_eV": 3.7, "rms_fermi_velocity_1e5_m_per_s": 6.65, "resistivity_times_mean_free_path_1e-16_ohm_m2": 27.2, "lowest_plasma_frequency_eV": 2.41, "highest_plasma_frequency_eV": 4.19, "resistivity_times_mean_free_path_along_best_axis_1e-16_ohm_m2": 22.4, "resistivity_times_mean_free_path_along_worst_axis_1e-16_ohm_m2": 47.8}, "structure": {"cell": {"a": 4.311, "c": 10.739}, "sites": [["La", "2g", 0, 0.5, 0.2467], ["Zn", "1a", 0, 0, 0], ["Zn", "2g", 0, 0.5, 0.6349], ["Ga", "1b", 0.5, 0.5, 0], ["Al", "1c", 0.5, 0.5, 0.5], ["Al", "1d", 0, 0, 0.5], ["Al", "2g", 0, 0.5, 0.8666]], "relaxed_in": "r²SCAN", "starting_structure": "a calculated one from the Alexandria database"}, "ground_state": {"method": "r²SCAN", "program": "dft", "energy_above_hull_meV_per_atom": 12, "magnetic_order": "none"}, "notes_on_the_results": {"notes": ["The plasma frequency is 4.19 eV in the ab plane and 2.41 along c, with a root mean square of 3.70. On their own k-mesh, these sums have 0.24 states per eV and atom at the Fermi level.", "The resistivity times λ is 22.4 × 10⁻¹⁶ Ω m² in the ab plane and 47.8 along c, with a harmonic mean of 27.2."]}, "run_times": {"this_property": ["r²SCAN single point with band energies (10 atoms, 256 k-points, bands at 50 k-points): 24 s on 4 vCPUs (AMD EPYC).", "r²SCAN single point with band energies, 6 runs (10 atoms, 256 k-points): from 8 s (bands at 112 k-points) to 23 s (bands at 660 k-points) on 16 vCPUs (AMD EPYC), summing to 1.7 min.", "BoltzTraP2, band interpolation and Boltzmann transport, 4 runs (10 atoms, 6 bands): from 5 s (50 irreducible k-points) to 8 s (660 irreducible k-points) on 4 vCPUs (Intel Xeon), summing to 26 s.", "Together these used 30 vCPU-minutes."]}}